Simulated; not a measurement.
{"formula": "SnO", "space_group": "P4/nmm", "property": "dilute substitutional solute", "of": {"solute": "S"}, "method": {"name": "r²SCAN+rVV10 supercell, relaxed in a fixed cell and corrected for its strain", "program": "dft", "known_error": "In pure non-magnetic metals, plain r²SCAN missed 22 measured heats of solution by 0.13 eV on average and up to 0.5, 32 changes of volume by 0.6 Å³ and up to 3.8, with transition metals' the worst, and 18 bindings with a vacancy by 0.07 eV and up to 0.2, and all three heats at saturation were 0.3 to 0.7 eV too high; no compound was checked."}, "notes": ["One atom of S took the place of one of O or Sn in a supercell of 64 atoms that repeats every 10.7 Å, and the atoms were relaxed in the fixed cell. Each of two unlike sites was calculated.", "No site between the atoms was calculated. Each relaxation kept its starting symmetry, so a lower form with less would have been missed. Zero-point motion and the entropy of vibrations are left out.", "The values leave out spin–orbit coupling."], "caution": "Some of these results are doubtful; see the notes after them.", "structure": {"origin_choice": 2, "cell": {"a": 3.794, "c": 4.767}, "sites": [["Sn", "2c", 0.25, 0.25, 0.2403], ["O", "2a", 0.75, 0.25, 0]], "relaxed_in": "r²SCAN+rVV10", "starting_structure": "a measured one from the Crystallography Open Database"}, "values": {"replaces": "O", "heat_of_solution_from_its_element_eV": 0.62, "chemical_potential_of_the_replaced_atom_for_that_heat_from_its_element_eV": -2.93, "heat_of_solution_at_saturation_eV": 1.66, "change_of_volume_Å3_per_solute_atom": 12.6, "strongest_binding_with_a_neighbouring_vacancy_eV": 1.22, "that_vacancy_is_of": "Sn"}, "ground_state": {"method": "r²SCAN+rVV10", "program": "dft", "energy_above_hull_meV_per_atom": 39, "magnetic_order": "none"}, "notes_on_the_results": {"notes": ["Its heat of solution on O is 0.62 eV, counted from orthorhombic S₈ (space group Fddd). That is for the growth of the host that favours the solute most, with a chemical potential, counted from the element at 0 K, of −2.93 eV for O, in equilibrium with elemental Sn. It would be 2.61 eV on Sn, in the growth that favours each. At saturation the heat on O is 1.66 eV, with chemical potentials, counted from the elements at 0 K, of −1.04 eV for S and −2.93 eV for O, in equilibrium with solid SnS from the Materials Project. The higher that is, the less dissolves. The host lies 39 meV per atom above its competing phases, which set the chemical potentials. Its own atoms' are on average that much higher, and one element's may be several times that, which would shift the heats.", "Relaxing moves the nearest atoms: 4 Sn by 0.27 Å outwards on average. By the cell's stress and the host's bulk modulus, each atom of S would swell the crystal by 12.6 Å³, or 73% of a mean atom's volume. For the fixed cell's strain, 0.03 eV has been taken off its energy there. For so large a misfit, larger cells changed the heats by up to 0.2 eV in our tests. No moment was put on the solute.", "Its binding energy with a vacancy of Sn at 2.22 Å is 1.22 eV, so they attract. There the S, which is on O, moves 0.75 Å towards the empty site, which is 34% of the way. With other neighbours it is 0.54 eV for O at 2.68 Å. Each is counted from the solute and the vacancy in cells of their own, with every cell corrected for its strain. With the vacancy of Sn at 2.22 Å, the S has gone 34% of the way to that site, and the pair might part more easily by leaving it there. A lone vacancy takes 1.37 eV on O and 1.63 eV on Sn, in the growth for which the heat of solution is given.", "With the S on Sn, a check fails. The electrons or holes that it frees crowd the bands of so small a supercell, which can make its energy far too high. That bears on no value, but does on any figure above for that site or pair.", "Only the neutral solute was calculated. The host's bands only touch or overlap slightly, so the real crystal may have a gap, and a charged solute may then cost less.", "The remaining notes are on the crystal's structure and ground state.", "Only estimates put some other structures of this formula higher, so one may still be lower. They rest partly on a stored DFT result in the DFT code's r²SCAN+rVV10, and partly on structures that a learned potential relaxed, and DFT didn't.", "The ground state's bands, in r²SCAN+rVV10, touch or overlap only slightly, and that functional can close a real gap."]}, "run_times": {"this_property": ["Choice of a supercell: 3 s on 16 vCPUs (AMD EPYC).", "r²SCAN+rVV10 single point, 3 runs (4 atoms, 576 k-points): 5 s each on 4 vCPUs, summing to 15 s.", "r²SCAN+rVV10 single point, 12 runs: from 32 s (64 atoms, 16 k-points, spin-polarised) to 94 s (63 atoms, 16 k-points, spin-polarised) on 16 vCPUs (AMD EPYC), summing to 9.6 min.", "r²SCAN+rVV10 relaxation in a fixed cell, 12 runs (16 k-points): from 28 s (64 atoms, 4 steps) to 1.7 min (63 atoms, 9 steps) on 16 vCPUs (AMD EPYC), summing to 9.4 min.", "Together these used 5.1 vCPU-hours.", "Its runs, timed or not, include those on the perfect crystal, but not any shared ones behind its elements' energies and its competing phases."]}}